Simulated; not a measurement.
{"formula": "KAs4O6Br", "space_group": "P6/mmm", "property": "refractive index and optical absorption", "method": {"name": "r²SCAN+rVV10 by independent particles, moved to HSE06's gap, without excitons, local fields, phonons or spin–orbit coupling", "program": "dft", "known_error": "In our tests on 54 crystals with direct gaps over 1.2 eV, it missed the refractive index measured below the gap by 3% on average, while Abbe numbers were about a quarter too high, and absorption near the edge was often only half the measured."}, "notes": ["Local fields would lower the index and the absorption most for light polarised perpendicular to its layers. In our tests on four layered semiconductors, that index less the one within the layers was 0.2 to 0.6 too high, so a large birefringence may be half the real one, and a small one many times too small or of the wrong sign.", "The remaining notes are on the crystal's structure and ground state.", "The gap in r²SCAN+rVV10 is typically 20 to 30% too narrow, by our tests."], "caution": "Some of these results are doubtful; see the notes after them.", "structure": {"cell": {"a": 5.252, "c": 8.805}, "sites": [["K", "1a", 0, 0, 0], ["As", "4h", "1/3", "2/3", 0.2908], ["O", "6i", 0.5, 0, 0.1799], ["Br", "1b", 0, 0, 0.5]], "relaxed_in": "r²SCAN+rVV10", "starting_structure": "a measured one from the Crystallography Open Database"}, "values": {"refractive_index_at_long_wavelengths": 1.95, "electronic_permittivity": 3.81, "refractive_index_at_589_nm": 2.01, "refractive_index_at_589_nm_by_polarisation": {"across c": 2.06, "along c": 1.89}, "birefringence_at_long_wavelengths": 0.15, "birefringence_at_589_nm": 0.17, "abbe_number": 24, "onset_of_direct_absorption_at_1_per_μm_eV": 4.64, "onset_above_band_gap_eV": 0.32, "onset_of_direct_absorption_at_10_per_μm_eV": 4.69, "direct_absorption_at_589_nm_per_μm": 0, "efficiency_of_an_ideal_solar_cell_0.5_μm_thick_by_direct_absorption_percent": 0.0}, "ground_state": {"method": "r²SCAN+rVV10", "program": "dft", "energy_above_hull_meV_per_atom": 0, "magnetic_order": "none"}, "notes_on_the_results": {"notes": ["Every transition is moved up by 0.72 eV, which makes the least direct gap 4.60 eV, as in HSE06. The band gap in HSE06 is 4.31 eV, and without phonons nothing is absorbed between the two.", "The transition across r²SCAN+rVV10's least direct gap, at Γ, is allowed: its Kane energy 2|p|²/m is 1.37 eV, as a mean over polarisations (0.00 across c and 4.1 along c). That is summed over the 3 transitions within about 0.03 eV of the lowest.", "The polarisations' onsets lie close together: their spread, from where one reaches 1 per μm to where all do, is 0.02 eV.", "Up to 12 eV, the mean ε₂, smoothed, has 6 peaks, of which the lowest in energy and the most prominent are 3.3 at 4.9 eV, 5.8 at 6.1 eV, 6.0 at 7.3 eV and 4.1 at 8.5 eV.", "Spin–orbit coupling, which is left out, narrows the band gap by 0.06 eV, and may move the onsets by as much.", "The onsets share the error of HSE06's gap. In our tests on crystals other than halides to which it gave 4 to 6 eV, HSE06 missed 14 measured band gaps by 0.4 eV on average, nearly always too narrow, and 28 edges of absorption by as much, either way."]}, "run_times": {"this_property": ["HSE06 single point with band energies (12 atoms, 48 k-points, bands at 5 k-points): 18 s on 16 vCPUs (AMD EPYC).", "r²SCAN+rVV10 single point with independent-particle optics, 2 runs (12 atoms, 108 k-points): 14 s (1 k-point for the optics, 24 empty bands) and 2.5 min (43 empty bands) on 4 vCPUs (AMD EPYC).", "Together these used 16 vCPU-minutes."]}}